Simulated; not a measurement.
{"formula": "ZnO", "space_group": "P6_3mc", "property": "quasiparticle band gap", "method": {"name": "G₀W₀ from r²SCAN with the DFT code's correction for the incomplete basis and the self-energy's off-diagonal terms, without phonons or spin–orbit coupling, but for the values that name the coupling", "program": "The DFT code, with the basis correction and the off-diagonal terms from", "known_error": "In our tests on 8 compounds of Zn, G₀W₀ from r²SCAN with the basis correction and the self-energy's diagonal alone missed 4 measured band gaps by 0.3 eV on average (by 11% in the median) and by 0.6 at worst, and was too wide in 3 and too narrow in 1. It lay from 0.13 eV below to 1.20 eV above the 4 measured optical gaps, which excitons can lower, and differed from them by 18% in the median. Spin–orbit coupling was included in those tests. This record also has the off-diagonal terms, which usually narrow the gaps of Zn's oxides. With them and with spin–orbit coupling, in 3 compounds of Zn, G₀W₀ from r²SCAN missed 3 measured band gaps by 0.2 eV on average (by 9% in the median) and by 0.3 at worst, and was too wide in 2 and too narrow in 1."}, "notes": ["For the gap with spin–orbit coupling, each band edge is moved as the coupling moves it in r²SCAN.", "Excitons absorb light below this gap: by some tens of meV in a covalent semiconductor, by up to several tenths of an eV in an oxide, and by 1 to 4 eV where molecular ions or separate groups, such as NO₂⁻ or VO₄³⁻, hold them."], "values": {"band_gap_eV": 3.14, "gap_type": "direct", "valence_top_at": "Γ", "conduction_bottom_at": "Γ", "least_direct_gap_eV": 3.14, "numerical_error_eV": 0.27, "quasiparticle_weight_at_valence_top": 0.75, "quasiparticle_weight_at_conduction_bottom": 0.82, "gap_between_the_same_states_in_r²SCAN_eV": 1.24, "gap_between_the_same_states_with_bare_exchange_eV": 11.1, "band_gap_with_spin_orbit_eV": 3.12, "least_direct_gap_with_spin_orbit_eV": 3.12}, "measured": ["The measured band gap is 3.44 eV, at an unstated temperature, by polarised photoreflectance, on a single crystal, taken here to be of the form with space group P6_3mc (quoted by Pedesseau et al., arXiv:1612.05575, 2016).", "A measured gap includes the effects of vibrations and of spin–orbit coupling, which usually narrow it, and an optical one is lower again by the exciton's binding. Where the gap is indirect, a value that isn't said to be direct or indirect may be the lowest direct gap.", "Measured: band gap 3.2 eV (bulk).", "Measured: band gap 3.37 eV (300 K).", "Measured: band gap 3.37 eV (wurtzite, bulk).", "Measured: band gap 3.2 eV (300 K).", "Measured: band gap 3.3 eV (hexagonal)."], "structure": {"cell": {"a": 3.236, "c": 5.21}, "sites": [["Zn", "2b", "1/3", "2/3", 0], ["O", "2b", "1/3", "2/3", 0.3798]], "relaxed_in": "r²SCAN", "starting_structure": "a measured one from the Crystallography Open Database"}, "ground_state": {"method": "r²SCAN", "program": "dft", "energy_above_hull_meV_per_atom": 0, "band_gap_eV": 1.24, "magnetic_order": "none"}, "notes_on_the_results": {"notes": ["On 384 k-points, with the screening and the empty bands cut off at 100 eV, G₀W₀'s gap is an unconverged 2.55 eV between the two states that form the edges with the basis correction, but before the bands mix. Extrapolating the mesh, from 196 and 384 points, changes that by +0.04 eV. The DFT code's own correction for the incomplete basis, taken from two further runs on that finer mesh, one without it and one with it and with the program's own choice of bands and screening cutoff, changes it by +0.67 eV. The self-energy's off-diagonal terms, which let the bands mix, are from one more run on that mesh, and change the gap by −0.12 eV. The numerical error is about ±0.27 eV, mostly from the basis. The basis's share of that error isn't measured for this crystal, but is taken as 40% of the correction, and at least 0.25 eV. That of the mixing isn't estimated, and is left out.", "G₀W₀ more than doubles r²SCAN's gap, so it depends more than usual on that start. In our tests on 14 such crystals (with an extrapolated basis), a start from HSE06 gave 0.1 to 1.3 eV more, with a median of 0.45.", "Where r²SCAN mixes Zn's filled 3d levels into the valence top, the off-diagonal terms can undo part of that and raise the top, though no second code has checked by how much.", "The weights Z, the gaps between the same states and any remark on the bands' order are for the states before they mix.", "The compact d levels of Zn converge very slowly with the basis in GW, so where they form a band edge, the gap rests on the DFT code's correction for that basis, and may be off by a few tenths of an eV. Its accuracy isn't established for Zn, where the error may be larger.", "The quasiparticle equation is linearised, but for the off-diagonal terms' effect, which is the difference between its roots with and without them. The weights Z are from the runs without the basis correction.", "The DFT code gives the quasiparticle levels and their correction for the basis, and our own scripts extrapolate them in k-points and interpolate them onto a denser mesh of k-points."]}, "run_times": {"this_property": ["G₀W₀@r²SCAN quasiparticle energies with their ground state, 2 runs (4 atoms, 125 bands, 100 eV screening cutoff): 2.9 min (196 k-points) and 10 min (384 k-points) on 4 vCPUs (Intel Xeon).", "r²SCAN single point with band energies (4 atoms, 245 k-points, bands at 61 k-points): 5 s on 4 vCPUs (Intel Xeon).", "G₀W₀@r²SCAN quasiparticle energies without the basis correction, with their ground state (4 atoms, 384 k-points, 125 bands, 100 eV screening cutoff): 60 s on 4 vCPUs (AMD EPYC).", "G₀W₀@r²SCAN quasiparticle energies with the basis correction, with their ground state (4 atoms, 384 k-points, 93 bands, 100 eV screening cutoff): 54 s on 4 vCPUs (AMD EPYC).", "G₀W₀@r²SCAN quasiparticle energies with the basis correction and off-diagonal terms, with their ground state (4 atoms, 384 k-points, 93 bands, 100 eV screening cutoff): 2.7 min on 4 vCPUs (Intel Xeon).", "r²SCAN+SOC single point with band energies (4 atoms, 245 k-points, with a search for the band edges): 12 s on 4 vCPUs (Intel Xeon).", "Together these used 72 vCPU-minutes."]}}